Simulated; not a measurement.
{"formula": "LaYPd4In2", "space_group": "P-6m2", "property": "optical response and colour of a metal", "method": {"name": "r²SCAN", "program": "dft", "known_error": "In our tests on 21 metals, its reflectance near 633 nm missed the measured one by 4 percentage points in the median, but by 19 to 28 in copper, TiN and AuAl₂, and in an earlier test by 38 in VN."}, "notes": ["The spectrum is that of independent particles, without local fields or spin–orbit coupling. The free electrons' damping isn't calculated, but taken as 0.1 eV. The transitions between bands are smeared by 0.1 eV, and their lifetimes, which would smooth peaks and dips, are left out.", "A reflectance is a flat surface's at normal incidence, and the colour is that of its mirror reflection in daylight. They and ε are means over polarisations. The film is free-standing and has that mean ε, and the sunlight is AM1.5G. The sphere is far smaller than the wavelength, and a value for a range is a mean over photon energy. The dip is the lowest clear local minimum from 390 to 750 nm, and its place is only rough.", "r²SCAN misplaces the f levels of La, so the transitions from or to them are unreliable.", "The lowest plasmon is taken as the first energy at which ε₁ rises through zero with an ε₂ under 2, or under 5 if that zero is sharp. The strongest peak of energy loss can lie far higher. Over 8 eV ε₁ often grazes zero, so the plasmon can be many eV wide, and another zero could have counted. Its energy hasn't been tested against measurement."], "structure": {"cell": {"a": 4.621, "c": 9.134}, "sites": [["La", "1a", 0, 0, 0], ["Y", "1d", "1/3", "2/3", 0.5], ["Pd", "2g", 0, 0, 0.339], ["Pd", "2h", "1/3", "2/3", 0.1779], ["In", "2i", "2/3", "1/3", 0.2625]], "relaxed_in": "r²SCAN", "starting_structure": "a calculated one from the Open Quantum Materials Database"}, "values": {"unscreened_plasma_energy_of_free_electrons_eV": 4.7, "least_unscreened_plasma_energy_over_polarisations_eV": 3.45, "polarisation_of_plasmon_and_onset": "across c", "lowest_plasmon_eV": 11.25, "interband_onset_eV": null, "reflectance_percent": {"450 nm": 38, "550 nm": 32, "633 nm": 60, "650 nm": 64}, "permittivity_at_633_nm": {"ε1": -5.7, "ε2": 6.2}, "dip_in_reflectance": {"wavelength_nm": 540, "reflectance_percent": 31}, "interband_ε2": {"0.5 eV": 78, "0.75 eV": 28, "1 eV": 21, "1.25 eV": 14, "1.5 eV": 14, "2 eV": 5.6, "3 eV": 9.2, "5 eV": 7.5}, "plasmonic_quality_−ε1/ε2_at_633_nm": 0.91, "colour_CIELAB": {"L*": 69, "a*": 19, "b*": 1, "C*": 19}, "sunlight_absorbed_by_an_opaque_piece_percent": 38, "daylight_through_a_10_nm_film_percent": 53, "width_of_hyperbolic_range_eV": 0.0, "absorption_of_a_small_sphere_in_water_um2_per_um3": {"400 to 700 nm": 26, "700 to 1350 nm": 5.2}, "mean_interband_ε2_from_800_to_2500_nm": 25}, "ground_state": {"method": "r²SCAN", "program": "dft", "energy_above_hull_meV_per_atom": 3, "magnetic_order": "none"}, "notes_on_the_results": {"notes": ["The free electrons' plasma energy is 4.70 eV (5.2 across c and 3.4 along c). The plasmon is given for light polarised across c, where the crystal conducts best. That polarisation's ε₁ first rises through zero at 2.21 eV, but with an ε₂ of 5.2 that is too damped to count as a plasmon. The lowest zero that is sharp, or has little loss, is the plasmon at 11.25 eV.", "Up to 8 eV, the mean ε₂ of the transitions between bands has a local peak of 11 at 3.3 eV. For light polarised across c, the ε₂ of the transitions between bands is already over 1 at 0.3 eV, the lowest energy that is looked at, so no onset is given. A clear window, in which it stays under 1 just above the plasmon, is looked for only where the plasmon lies under 5 eV.", "At 633 nm, depending on the polarisation, it reflects 59% across c and 63% along c, a contrast of 4 points.", "Between 0.5 and 5 eV, a small sphere of it in water absorbs with its most prominent peak at 2.08 eV, where its cross-section for each volume is 40 μm² per μm³ and ε is −2.5 + 4.9i for the polarisation that absorbs most. By 5 eV that cross-section has risen further, to 63. The sphere's plasmon needs ε₁ near −3.5 and a small ε₂.", "From 6.30 eV to 6.83 eV, ε₁ is negative for one polarisation and positive for another, and that is the widest of several such stretches. But to count as hyperbolic it has to be larger in size than ε₂ in both, and no such range is 0.05 eV wide. Within that stretch it comes nearest at 6.52 eV, where ε is −1.4 + 3.9i across c and 1.2 + 4.9i along c."]}, "run_times": {"this_property": ["r²SCAN single point with independent-particle optics (8 atoms, 500 k-points, 147 bands, k·p interpolation between the k-points): 2.0 min on 4 vCPUs (AMD EPYC)."]}}